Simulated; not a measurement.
{"formula": "MgHfRuRh", "space_group": "F-43m", "property": "orbital make-up of the electronic states", "method": {"name": "r²SCAN, with Löwdin's projections of the states", "program": "our DFT code", "known_error": "In our tests on 61 crystals, our DFT code and VASP agreed within 0.05 eV on a centre and 1 point on a share nine times in ten, but another choice of orbitals often changes a share by 10 to 60% of itself, and typically moves a centre by 0.1 eV, or by 0.3 for an early metal's d and 0.7 for a metal's p."}, "notes": ["Our DFT code projects the states on free atoms' orbitals, made orthogonal by Löwdin's method, and our own script averages over energy, so counts and shares are approximate.", "A shell's centre is the mean energy of the middle 80% of its filled states, over all its element's atoms, and its marks are the means around their 10% and 90% points. Its count includes its share of the bonds, so a formally empty shell has one too.", "Energies are from the Fermi level, and states are counted down to −12 eV, or −17 for Hf 5d. A shell may have gaps between its marks, so its centre is a mean and needn't be a level. Weight in a distant band can pull a mark far out, and the centre too.", "Densities of states are of both spins, and are converged to about 5%, except beside narrow peaks and in dips. Those at the Fermi level are averaged over about 0.1 eV, so beside a steep edge they take in its tail.", "The rest of the states lies in shells that aren't named, such as most elements' outer s, or in no orbital, as between the atoms. Most metals' empty p shells aren't projected on, so their neighbours' counts and shares take in part of that weight.", "These states are calculated without spin–orbit coupling, which would split Hf 5d."], "values": {"filled_shells": {"Hf 5d": {"electrons_per_atom": 2.9, "centre_eV": -2.57, "lower_mark_eV": -4.3, "upper_mark_eV": -0.7}, "Ru 4d": {"electrons_per_atom": 7.7, "centre_eV": -1.76, "lower_mark_eV": -3.6, "upper_mark_eV": -0.6}, "Rh 4d": {"electrons_per_atom": 8.5, "centre_eV": -2.57, "lower_mark_eV": -3.9, "upper_mark_eV": -1.0}}, "states_at_the_fermi_level_per_eV_per_atom": 0.55, "mean_states_per_eV_per_atom_in_ranges_from_the_fermi_level": {"−1.5 to 0 eV": 1.21, "−0.3 to 0 eV": 0.62, "0 to 0.3 eV": 0.47, "0 to 1.5 eV": 0.28}, "shares_at_the_fermi_level_percent": {"Ru 4d": 28, "Hf 5d": 27, "Rh 4d": 15, "the rest": 30}, "states_at_the_fermi_level_per_eV_per_atom_of_its_element": {"Hf 5d": 0.59, "Ru 4d": 0.62, "Rh 4d": 0.33}}, "structure": {"cell": {"a": 6.324}, "sites": [["Mg", "4a", 0, 0, 0], ["Hf", "4b", 0.5, 0.5, 0.5], ["Ru", "4c", 0.25, 0.25, 0.25], ["Rh", "4d", 0.75, 0.75, 0.75]], "relaxed_in": "r²SCAN", "starting_structure": "a calculated one from the Alexandria database"}, "ground_state": {"method": "r²SCAN", "program": "our DFT code", "energy_above_hull_meV_per_atom": 56, "magnetic_order": "none"}, "notes_on_the_results": {"notes": ["Within 1.5 eV of the Fermi level the density of states, per eV and atom and averaged over about 0.1 eV, is highest (2.68) at −1.15 eV. It stays above half of that from −1.43 to −0.98 eV. Within 1.5 eV of the Fermi level it is lowest (0.078) at +0.85 eV."]}, "run_times": {"this_property": ["Our DFT code, r²SCAN single point with density of states (4 atoms, 10×10×10 k-mesh, 18×18×18 k-mesh for the density of states): 20 s on 4 vCPUs (AMD EPYC)."]}}